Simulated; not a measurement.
{"formula": "LiNpCl5", "space_group": "C2/c", "property": "relaxed structure and formation energy", "method": {"name": "r²SCAN+U (U = 1 eV on Np)", "program": "dft", "known_error": "On 18 oxides and halides of Np and Pu in our tests, each left out of the fit of its elements' energies, it missed measured formation enthalpies by 0.04 eV per atom on average, but, partly against estimated enthalpies, it put some halides 0.05 to 0.27 too low."}, "notes": ["A learned potential took the relaxation's first steps, and DFT finished it. No distortion of lower symmetry was looked for, except any that an order of spins or orbitals brings, so the crystal may be unstable against one.", "The values with spin–orbit coupling rest on a further run, with no atom moved and the spins started along c. All the others leave it out.", "The hull is built from a list of measured and predicted phases of these elements, in the same method. Most of those were relaxed by a learned potential and then loosely by DFT, which in a few left the potential's cell as it was.", "The energies of the metals with a U, and of O₂, F₂ and Cl₂, each have a shift that is fitted to measured formation enthalpies.", "In our tests on halides, partly against estimated enthalpies, the method favoured trivalent Np too much, by up to 0.25 eV per atom, which bears on the energy above the hull.", "A label such as Cl1 counts that element's sites, in the structure's order.", "The formation energy is relative to bcc Li, Np's fitted energy and Cl₂'s fitted energy.", "Our list of phases has no other structure of this formula, so none was compared.", "The moments on neptunium are the spins alone, without the orbital moment, which opposes the spin and is usually as large or larger. The real moments on neptunium, and their order, may be quite different, or they may vanish.", "Neptunium has no stable isotope, so this crystal is radioactive.", "The formation energy isn't corrected for spin–orbit coupling.", "In our tests on NpO₂ and PuO₂, the gap in r²SCAN+U was 0.9 to 1.4 eV too narrow (against the measured gaps in McCleskey et al., J. Appl. Phys. 113, 013515, 2013).", "r²SCAN+U can choose the wrong magnetic order, or give one to a crystal that really has none."], "caution": "Some of these results are doubtful; see the notes after them.", "values": {"formation_energy_eV_per_atom": -2.046, "energy_above_hull_meV_per_atom": 20, "band_gap_eV": 2.04, "gap_is_direct": true, "least_direct_gap_eV": 2.04, "density_g_per_cm3": 3.25, "volume_Å3_per_atom": 30.77, "magnetic_order": "ferromagnetic", "kind_of_order_is_decided_in_this_method": false, "net_moment_μB_per_formula_unit": 3.0, "band_gap_with_spin_orbit_eV": 1.95, "dimensions_of_bonding": 3, "is_polar": false, "nearest_neighbours_Å": {"Li–Cl": 2.36, "Np–Cl": 2.58}, "neighbours": {"Li": "4 Cl (2 at 2.36 and 2 at 2.39 Å) [LiCl₄ tetrahedron, angles 101 to 117°]", "Np": "6 Cl (4 at 2.58 and 2 at 2.71 Å) [NpCl₆ octahedron]", "Cl1": "2 Np at 2.71 Å (146° apart)", "Cl2": "1 Li at 2.39 Å and 1 Np at 2.58 Å", "Cl3": "1 Li at 2.36 Å and 1 Np at 2.58 Å"}, "lowest_mixture_of_other_formulas": [{"formula": "Li2NpCl6", "space_group": "P-31m", "share_of_atoms": 0.643, "formation_energy_eV_per_atom": -2.072, "structure_is_by_analogy": true}, {"formula": "NpCl4", "space_group": "C2/m", "share_of_atoms": 0.357, "formation_energy_eV_per_atom": -2.055, "structure_is_by_analogy": true}], "energy_above_that_mixture_meV_per_atom": 20}, "structure": {"cell": {"a": 10.262, "b": 9.534, "c": 10.038, "beta": 118.67}, "sites": [["Li", "4e", 0, 0.1393, 0.25], ["Np", "4c", 0.25, 0.25, 0], ["Cl", "4e", 0, 0.6671, 0.25], ["Cl", "8f", 0.1227, 0.2987, 0.163], ["Cl", "8f", 0.1655, -0.0088, 0.9657]], "relaxed_in": "r²SCAN+U (U = 1 eV on Np)", "before_relaxation": {"source": "a calculated one from the Alexandria database", "space_group": "C2/c", "cell": {"a": 10.323, "b": 10.063, "c": 10.026, "beta": 118.81}, "sites": [["Li", "4e", 0, 0.1278, 0.25], ["Np", "4c", 0.25, 0.25, 0], ["Cl", "4e", 0, 0.6721, 0.25], ["Cl", "8f", 0.1224, 0.2848, 0.164], ["Cl", "8f", 0.17, 0.0036, 0.9607]]}}, "notes_on_the_results": {"notes": ["The lowest orders that were compared lie within 1 meV per magnetic atom of each other, so in this method the crystal would order only below about 10 K, if at all, unless other pairs of spins couple more strongly.", "Through its 4 Cl, Li shares corners with 4 Np. Through its 6 Cl, Np shares corners with 4 Li and 2 Np (Np–Cl–Np 146°).", "The NpCl₄ in the mixture lies 8 meV per atom below a measured form, which is in space group I4_1/amd (COD 4031207).", "The magnetic order is undecided, since the lowest states are too close to rank with confidence.", "The gap depends on the order: in r²SCAN+U and on the same k-points, another state, with opposed spins and no net moment, has a gap that is 0.10 eV wider.", "Occupations of the f shells' natural orbitals, out of 1 for each spin, with U = 1 eV on Np: Np, majority 1.00 × 3, 0.18, 0.16, 0.10, 0.00 and minority 0.11, 0.10, 0.07, 0.03 × 2, 0.02, 0.00. These 5f orbitals are found without spin–orbit coupling, which would mix them, so the real states are combinations of them.", "The electrons with a U may settle in several states, and this is the lowest that a search found in this cell.", "The band gap is direct, at the zone-boundary point k = (0, 1, 0). Both edges of the gap belong to the majority spin. The conduction bands are as low at the zone-boundary point k = (0.5, 0.5, −0.5), to within 0.01 eV. Here k is in the reciprocal axes of the conventional cell."]}, "run_times": {"relaxation_and_ground_state": ["The learned potential PET-OMat, first guess at the structure, which DFT may not use (14 atoms): 10 s on 4 vCPUs (AMD EPYC).", "r²SCAN+U single point, 7 runs (14 atoms): from 11 s (12 k-points, spin-polarised, light settings) to 2.6 min (30 k-points, light settings) on 4 vCPUs, summing to 6.5 min.", "r²SCAN+U single point, 10 runs (spin-polarised): from 16 s (14 atoms, 30 k-points, light settings) to 2.4 min (28 atoms, 48 k-points) on 16 vCPUs, summing to 8.0 min.", "r²SCAN+U search for the lowest filling of the orbitals, 2 runs (14 atoms, 9 k-points, spin-polarised, light settings): 13 to 27 s each on 4 vCPUs (AMD EPYC).", "r²SCAN+U relaxation (14 atoms, 30 k-points, spin-polarised, 9 steps): 1.8 min on 16 vCPUs (AMD EPYC).", "r²SCAN+U single point with band energies, 3 runs (14 atoms, spin-polarised): from 14 s (18 k-points, bands at 14 k-points) to 42 s (96 k-points, bands at 13 k-points) on 16 vCPUs, summing to 90 s.", "r²SCAN+U+SOC single point with band energies (14 atoms, 18 k-points, bands at 14 k-points): 1.9 min on 16 vCPUs (Intel Xeon).", "Together these used 4.0 vCPU-hours."]}}